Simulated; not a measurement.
{"formula": "C14H28Co3N6O20P4", "space_group": "P-1", "property": "refractive index and optical absorption", "method": {"name": "r²SCAN+rVV10 by independent particles, moved to HSE06's gap, without excitons, local fields, phonons or spin–orbit coupling", "program": "dft", "known_error": "We have no test on magnets, and in our tests on 54 other crystals with direct gaps over 1.2 eV, it missed the refractive index measured below the gap by 3% on average."}, "notes": ["The onsets share the error of HSE06's gap. In our tests on 44 magnetic insulators of 3d metals, HSE06 missed the measured gap, mostly an edge of absorption, by 0.7 eV on average, and was usually too wide.", "The remaining notes are on the crystal's structure and ground state.", "Without a U, the gap in r²SCAN+rVV10 of a compound with moments on an open d shell can be several times too narrow.", "r²SCAN+rVV10 can choose the wrong magnetic order, or give one to a crystal that really has none."], "caution": "Some of these results are doubtful; see the notes after them.", "values": {"refractive_index_at_long_wavelengths": 1.6, "electronic_permittivity": 2.57, "refractive_index_at_589_nm": 1.62, "refractive_index_at_589_nm_by_polarisation": {"at 40° from c": 1.58, "at 24° from b": 1.63, "at 29° from a": 1.64}, "birefringence_at_long_wavelengths": 0.065, "birefringence_at_589_nm": 0.067, "abbe_number": 69, "onset_of_direct_absorption_at_1_per_μm_eV": 5.29, "onset_above_band_gap_eV": 0.88, "onset_of_direct_absorption_at_10_per_μm_eV": 5.33, "direct_absorption_at_589_nm_per_μm": 0, "efficiency_of_an_ideal_solar_cell_0.5_μm_thick_by_direct_absorption_percent": 0.0}, "structure": {"cell": {"a": 6.417, "b": 8.969, "c": 12.426, "alpha": 75.86, "beta": 80.57, "gamma": 79.67}, "sites": [["N", "2i", -0.0218, 0.33, 0.3566], ["N", "2i", 0.0443, 0.4249, 0.6531], ["N", "2i", 0.2549, 0.5853, 0.9447], ["H", "2i", 0.0303, 0.5075, 0.8738], ["H", "2i", 0.1218, 0.214, 0.6109], ["H", "2i", 0.0425, 0.2147, 0.354], ["H", "2i", 0.1659, 0.3638, 0.9727], ["H", "2i", 0.1543, 0.7144, 0.3804], ["H", "2i", 0.1946, 0.6994, 0.9114], ["H", "2i", 0.2478, 0.1745, 0.8246], ["H", "2i", 0.2614, 0.4292, 0.3478], ["H", "2i", 0.2984, 0.5851, 0.023], ["H", "2i", 0.3539, 0.6819, 0.6404], ["H", "2i", 0.274, 0.1797, 0.1153], ["H", "2i", 0.383, 0.3624, 0.6518], ["H", "2i", 0.3896, 0.5473, 0.8951], ["H", "2i", 0.4808, 0.8441, 0.9233], ["Co", "1a", 0, 0, 0], ["Co", "2i", 0.4368, 0.0233, 0.2883], ["C", "2i", 0.0107, 0.7276, 0.3403], ["C", "2i", 0.0462, 0.8259, 0.2202], ["C", "2i", 0.0899, 0.4842, 0.9546], ["C", "2i", 0.091, 0.4428, 0.3503], ["C", "2i", 0.2341, 0.6095, 0.6447], ["C", "2i", 0.2493, 0.4545, 0.6501], ["C", "2i", 0.476, 0.0893, 0.4923], ["P", "2i", 0.0244, 0.9708, 0.767], ["P", "2i", 0.3198, 0.7848, 0.145], ["O", "2i", 0.0226, 0.1294, 0.114], ["O", "2i", 0.0941, 0.193, 0.854], ["O", "2i", 0.1132, 0.0513, 0.3151], ["O", "2i", 0.258, 0.9482, 0.7243], ["O", "2i", 0.2924, 0.8849, 0.0265], ["O", "2i", 0.3719, 0.6129, 0.1442], ["O", "2i", 0.4108, 0.1935, 0.1344], ["O", "2i", 0.3981, 0.1654, 0.4053], ["O", "2i", 0.4717, 0.8409, 0.2041], ["O", "2i", 0.5175, 0.1461, 0.5678]], "relaxed_in": "r²SCAN+rVV10", "starting_structure": "a measured one from the Crystallography Open Database"}, "ground_state": {"method": "r²SCAN+rVV10", "program": "dft", "energy_above_hull_meV_per_atom": 176, "magnetic_order": "antiferromagnetic"}, "notes_on_the_results": {"notes": ["Every transition is moved up by 2.96 eV, which makes the least direct gap 4.41 eV, as in HSE06. That is also its band gap.", "The transition across r²SCAN+rVV10's least direct gap is forbidden or nearly so: its Kane energy 2|p|²/m is under 0.01 eV. No transition at that point up to 3.0 eV higher has a mean Kane energy of 1 eV.", "Direct absorption that is under 1 per μm, but can still matter in a thick piece, begins at the least direct gap of 4.41 eV.", "Some polarisation reaches 1 per μm at 4.48 eV, but from 4.55 to 5.27 eV none does, and only at 6.76 eV do they all. The first polarisation lies at 39° from c and the last at 26° from c, 65° apart. In between, the strongest absorption falls back to 0.00 per μm, at 4.68 eV.", "Up to 11 eV, the mean ε₂, smoothed by 0.1 eV, has 6 peaks, of which the lowest in energy and the most prominent are 0.31 at 5.4 eV, 1.5 at 8.3 eV, 2.3 at 9.2 eV and 1.6 at 10.1 eV.", "The shift exceeds the gap that it corrects, so the strength of the absorption near the edge is uncertain. Where that absorption is strong, the index is uncertain too, even at long wavelengths. In a magnet one shift for all transitions is crude, and those within an ion's own shell, which colour many such crystals, are missing. Local fields would lower the index and the absorption most for light polarised perpendicular to its layers. In our tests on four layered semiconductors, that index less the one within the layers was 0.2 to 0.6 too high, so a large birefringence may be half the real one, and a small one many times too small or of the wrong sign.", "A weaker band lies below the main absorption, and the onset at 1 per μm may be either's."]}, "run_times": {"this_property": ["HSE06 single point (150 atoms, 4 k-points, spin-polarised): 2.6 min on 32 vCPUs (AMD EPYC).", "r²SCAN+rVV10 single point with independent-particle optics (150 atoms, 36 k-points, 676 bands, k·p interpolation between the k-points, spin-polarised): 11 min on 16 vCPUs (AMD EPYC).", "r²SCAN+rVV10 single point with independent-particle optics (150 atoms, 36 k-points, 1 k-point for the optics, 205 empty bands, spin-polarised): 27 min on 16 vCPUs (AMD EPYC).", "Together these used 12 vCPU-hours."]}}